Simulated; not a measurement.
{"formula": "C10H12Cl4MnN2", "space_group": "P-1", "property": "orbital make-up of the electronic states", "method": {"name": "r²SCAN+rVV10, with Löwdin's projections of the states", "program": "our DFT code", "known_error": "In our tests on 61 crystals, our DFT code and VASP agreed within 0.05 eV on a centre and 1 point on a share nine times in ten, but another choice of orbitals often changes a share by 10 to 60% of itself, and typically moves a centre by 0.1 eV, or by 0.3 for an early metal's d and 0.7 for a metal's p."}, "notes": ["Our DFT code projects the states on free atoms' orbitals, made orthogonal by Löwdin's method, and our own script averages over energy, so counts and shares are approximate.", "A shell's centre is the mean energy of the middle 80% of its filled states, over all its element's atoms, and its marks are the means around their 10% and 90% points. Its count includes its share of the bonds, so a formally empty shell has one too.", "Energies are from the valence-band top, and states are counted down to −12 eV. A shell may have gaps between its marks, so its centre is a mean and needn't be a level. Weight in a distant band can pull a mark far out, and the centre too.", "The shares of the highest filled and the lowest empty state are means over any states that are degenerate with them. Those within 0.3 eV can differ, since a flatter band nearby can outweigh that state.", "The rest of the states lies in shells that aren't named, such as most elements' outer s, or in no orbital, as between the atoms. Most metals' empty p shells aren't projected on, so their neighbours' counts and shares take in part of that weight.", "The remaining notes are on the crystal's structure and ground state.", "Without a U, the gap in r²SCAN+rVV10 of a compound with moments on an open d shell can be several times too narrow.", "r²SCAN+rVV10 can choose the wrong magnetic order, or give one to a crystal that really has none."], "caution": "Some of these results are doubtful; see the notes after them.", "values": {"filled_shells": {"N 2p": {"electrons_per_atom": 2.8, "centre_eV": -6.87, "lower_mark_eV": -10.2, "upper_mark_eV": -3.3}, "H 1s": {"electrons_per_atom": 0.6, "centre_eV": -6.56, "lower_mark_eV": -9.5, "upper_mark_eV": -4.5}, "Mn 3d": {"electrons_per_atom": 5.3, "centre_eV": -1.57, "lower_mark_eV": -3.3, "upper_mark_eV": -0.1}, "C 2p": {"electrons_per_atom": 2.6, "centre_eV": -5.5, "lower_mark_eV": -8.5, "upper_mark_eV": -2.4}, "Cl 3p": {"electrons_per_atom": 5.7, "centre_eV": -2.17, "lower_mark_eV": -3.3, "upper_mark_eV": -1.0}}, "shares_within_0.3_eV_of_the_valence_band_top_percent": {"Mn 3d": 52, "Cl 3p": 45, "C 2p": 1, "the rest": 2}, "shares_within_0.3_eV_of_the_conduction_band_bottom_percent": {"C 2p": 73, "N 2p": 22, "Cl 3p": 1, "the rest": 4}, "shares_of_the_highest_filled_state_percent": {"Mn 3d": 49, "Cl 3p": 49, "C 2p": 1, "the rest": 2}, "shares_of_the_lowest_empty_state_percent": {"C 2p": 71, "N 2p": 23, "Cl 3p": 1, "the rest": 4}, "other_spins_edge_below_the_valence_band_top_eV": 1.41, "other_spins_edge_above_the_conduction_band_bottom_eV": 0.0, "top_and_bottom_have_opposite_spins": true}, "structure": {"cell": {"a": 7.549, "b": 7.941, "c": 12.203, "alpha": 89.22, "beta": 83.46, "gamma": 80.4}, "sites": [["N", "2i", 0.2055, 0.3346, 0.4153], ["N", "2i", 0.2482, 0.7384, 0.9248], ["H", "2i", 0.0254, 0.5807, 0.6593], ["H", "2i", 0.072, 0.8956, 0.3716], ["H", "2i", 0.0935, 0.5484, 0.9216], ["H", "2i", 0.1247, 0.9488, 0.1861], ["H", "2i", 0.1626, 0.2524, 0.1504], ["H", "2i", 0.1627, 0.1456, 0.8504], ["H", "2i", 0.2175, 0.7308, 0.5216], ["H", "2i", 0.263, 0.0935, 0.6368], ["H", "2i", 0.2818, 0.3965, 0.3581], ["H", "2i", 0.3483, 0.6551, 0.9567], ["H", "2i", 0.4036, 0.929, 0.9236], ["H", "2i", 0.4327, 0.2504, 0.4924], ["Mn", "2i", 0.4459, 0.6752, 0.2204], ["C", "2i", 0.0088, 0.1696, 0.5682], ["C", "2i", 0.0174, 0.0385, 0.1555], ["C", "2i", 0.04, 0.2069, 0.1358], ["C", "2i", 0.0279, 0.3436, 0.4076], ["C", "2i", 0.0743, 0.7393, 0.5157], ["C", "2i", 0.0971, 0.6818, 0.9048], ["C", "2i", 0.1421, 0.015, 0.8644], ["C", "2i", 0.1926, 0.1629, 0.5733], ["C", "2i", 0.2756, 0.8991, 0.9052], ["C", "2i", 0.2898, 0.2477, 0.4947], ["Cl", "2i", 0.1614, 0.602, 0.2001], ["Cl", "2i", 0.391, 0.3196, 0.9552], ["Cl", "2i", 0.4069, 0.9463, 0.3014], ["Cl", "2i", 0.4151, 0.5424, 0.6708]], "relaxed_in": "r²SCAN+rVV10", "starting_structure": "a measured one from the Crystallography Open Database"}, "ground_state": {"method": "r²SCAN+rVV10", "program": "our DFT code", "energy_above_hull_meV_per_atom": 176, "magnetic_order": "ferromagnetic", "kind_of_order_is_decided_in_this_method": false}, "notes_on_the_results": {"notes": ["What a shell has below the lowest energy that is counted, as in the 2s bands of N, O and F, is left out, so its count can be short. That limit may run through a band here, so the marks and centres of N 2p may depend on it.", "The remaining notes are on the crystal's structure and ground state.", "Its volume ends 5% smaller than in the measured structure from which it began. The calculation leaves out thermal and zero-point expansion.", "The magnetic order is undecided, since the lowest states are too close to rank with confidence."]}, "run_times": {"this_property": ["Our DFT code, r²SCAN+rVV10 single point with density of states (58 atoms, 48 k-points, 280-point k-mesh for the density of states, spin-polarised): 8.8 min on 16 vCPUs (Intel Xeon)."]}}